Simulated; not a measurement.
{"series": "On surfaces of ZrF₄, a metal atom takes 2 I in exchange for the surface's halide", "what_changes": "the face or the site", "about": "These values are gathered from the members' own records, and the series may have further members that aren't given here. A pair of members is compared in the methods that have both. The methods disagree on it if two put it in opposite orders, each by more than any stated margin, and it's otherwise too close to tell if one is within that margin. Signs are counted likewise. A percentage is null where the mean size is within the margin. Agreement between methods doesn't show that they're right.", "quantities": [{"quantity": "the energy to take up the last ligand from its acid, in eV", "methods_and_checks": ["A model of a step in thermal atomic layer etching. Materials and reagents are varied systematically, so this pair needn't be a known or workable etch. Each value is the energy of its equation's right side less the left, so a large positive one is a very unfavourable step. What isn't in square brackets is a gas. Each gas is the one written molecule, though some would condense or form dimers, as those of Al and Ga do strongly. Plane-wave PAW DFT, with no zero-point terms. Learned potentials proposed the structures, r²SCAN+rVV10 converged them, and any other method is a single point on those. RPBE has no dispersion term, so can put a state that dispersion binds, as it does a large adsorbed molecule, far too high. This sort missed our check against the temperatures at which chlorosilanes and TiCl₄ begin to etch fluoride powders, which tests only an order. Over 17 cases, the energy of an atom's whole removal from one flat face in r²SCAN+rVV10 put 28 of 38 like pairs (74%) in the measured order, where the mark was 75% and chance gives 50%. Those cases rest on seven slabs, and no other ligand or sort of surface was tested. With two or more ligands on the atom, one search alone can miss a far lower form. "], "members": [{"member": "amorphous ZrF₄", "note": "[Zr with 1 I] + HI → [Zr with 2 I] + HF. With 2 I, a form with a ligand on a neighbouring atom may lie lower. Its own record lists a doubt.", "r²SCAN+rVV10": 0.75, "HSE06-D3(BJ)": 0.41, "rev-vdW-DF2": 0.79, "RPBE": 1.13, "ωB97M-V": 0.74}, {"member": "β-ZrF₄(-111)", "note": "[Zr with 1 I] + HI → [Zr with 2 I] + HF. With 2 I, a form with a ligand on a neighbouring atom may lie lower.", "r²SCAN+rVV10": 0.82, "HSE06-D3(BJ)": 0.54, "rev-vdW-DF2": 0.85, "RPBE": 1.14}, {"member": "β-ZrF₄(100)", "note": "[Zr with 1 I] + HI → [Zr with 2 I] + HF. With 2 I, a form with a ligand on a neighbouring atom may lie lower.", "r²SCAN+rVV10": 0.39, "HSE06-D3(BJ)": 0.24, "rev-vdW-DF2": 0.54, "RPBE": 1.03, "ωB97M-V": 0.37}, {"member": "β-ZrF₄(100) with one added ZrF₄ unit", "note": "[Zr with 1 I] + HI → [Zr with 2 I] + HF. It starts from a rebuilt surface, 0.06 eV below the prepared one in r²SCAN+rVV10, in which the Zr atom has 6 F as neighbours. HSE06-D3(BJ), rev-vdW-DF2 and above all RPBE put the prepared surface below the rebuilt one, which shifts their values wherever only one side is rebuilt. With 1 I, 1 of the surface's own F has gone to a new site, and that state's energy includes this, on which the methods can differ much. With 2 I, a form with a ligand on a neighbouring atom may lie lower. With 2 I, 1 of the surface's own F has gone to a new site, and that state's energy includes this, on which the methods can differ much.", "r²SCAN+rVV10": 0.36, "HSE06-D3(BJ)": 0.22, "rev-vdW-DF2": 0.4, "ωB97M-V": 0.42}]}, {"quantity": "the energy for the atom to leave with its ligands, in eV", "methods_and_checks": ["A model of a step in thermal atomic layer etching. Materials and reagents are varied systematically, so this pair needn't be a known or workable etch. Each value is the energy of its equation's right side less the left, so a large positive one is a very unfavourable step. What isn't in square brackets is a gas. Each gas is the one written molecule, though some would condense or form dimers, as those of Al and Ga do strongly. Plane-wave PAW DFT, with no zero-point terms. Learned potentials proposed the structures, r²SCAN+rVV10 converged them, and any other method is a single point on those. RPBE has no dispersion term, so can put a state that dispersion binds, as it does a large adsorbed molecule, far too high. This sort missed our check against the temperatures at which chlorosilanes and TiCl₄ begin to etch fluoride powders, which tests only an order. Over 17 cases, the energy of an atom's whole removal from one flat face in r²SCAN+rVV10 put 28 of 38 like pairs (74%) in the measured order, where the mark was 75% and chance gives 50%. Those cases rest on seven slabs, and no other ligand or sort of surface was tested. With two or more ligands on the atom, one search alone can miss a far lower form. "], "members": [{"member": "amorphous ZrF₄", "note": "[Zr with 2 I] → [vacancy] + ZrF₂I₂. With 2 I, a form with a ligand on a neighbouring atom may lie lower. Its own record lists a doubt.", "r²SCAN+rVV10": 2.45, "HSE06-D3(BJ)": 2.53, "rev-vdW-DF2": 1.91, "ωB97M-V": 2.5}, {"member": "β-ZrF₄(-111)", "note": "[Zr with 2 I] → [vacancy] + ZrF₂I₂. With 2 I, a form with a ligand on a neighbouring atom may lie lower.", "r²SCAN+rVV10": 2.13, "HSE06-D3(BJ)": 2.06, "rev-vdW-DF2": 1.45, "RPBE": -0.42, "ωB97M-V": 2.13}, {"member": "β-ZrF₄(100)", "note": "[Zr with 2 I] → [vacancy] + ZrF₂I₂. With 2 I, a form with a ligand on a neighbouring atom may lie lower.", "r²SCAN+rVV10": 3.29, "HSE06-D3(BJ)": 3.08, "rev-vdW-DF2": 2.33, "RPBE": -0.25, "ωB97M-V": 3.4}, {"member": "β-ZrF₄(100) with one added ZrF₄ unit", "note": "[Zr with 2 I] → [vacancy] + ZrF₂I₂. It starts from a rebuilt surface, 0.06 eV below the prepared one in r²SCAN+rVV10, in which the Zr atom has 6 F as neighbours. HSE06-D3(BJ), rev-vdW-DF2 and above all RPBE put the prepared surface below the rebuilt one, which shifts their values wherever only one side is rebuilt. With 2 I, a form with a ligand on a neighbouring atom may lie lower. With 2 I, 1 of the surface's own F has gone to a new site, and that state's energy includes this, on which the methods can differ much.", "HSE06-D3(BJ)": 1.74, "rev-vdW-DF2": 1.3, "ωB97M-V": 2.1}]}, {"quantity": "the energy of the whole removal from this site, in eV", "methods_and_checks": ["A model of a step in thermal atomic layer etching. Materials and reagents are varied systematically, so this pair needn't be a known or workable etch. Each value is the energy of its equation's right side less the left, so a large positive one is a very unfavourable step. What isn't in square brackets is a gas. Each gas is the one written molecule, though some would condense or form dimers, as those of Al and Ga do strongly. Plane-wave PAW DFT, with no zero-point terms. Learned potentials proposed the structures, r²SCAN+rVV10 converged them, and any other method is a single point on those. RPBE has no dispersion term, so can put a state that dispersion binds, as it does a large adsorbed molecule, far too high. This sort missed our check against the temperatures at which chlorosilanes and TiCl₄ begin to etch fluoride powders, which tests only an order. Over 17 cases, the energy of an atom's whole removal from one flat face in r²SCAN+rVV10 put 28 of 38 like pairs (74%) in the measured order, where the mark was 75% and chance gives 50%. Those cases rest on seven slabs, and no other ligand or sort of surface was tested. With two or more ligands on the atom, one search alone can miss a far lower form. "], "members": [{"member": "amorphous ZrF₄", "note": "[surface] + 2 HI → [vacancy] + ZrF₂I₂ + 2 HF. Its own record lists a doubt.", "r²SCAN+rVV10": 3.58, "HSE06-D3(BJ)": 3.18, "rev-vdW-DF2": 3.11, "ωB97M-V": 3.69}, {"member": "β-ZrF₄(-111)", "note": "[surface] + 2 HI → [vacancy] + ZrF₂I₂ + 2 HF.", "r²SCAN+rVV10": 3.35, "HSE06-D3(BJ)": 2.86, "rev-vdW-DF2": 2.74, "RPBE": 1.24, "ωB97M-V": 3.45}, {"member": "β-ZrF₄(100)", "note": "[surface] + 2 HI → [vacancy] + ZrF₂I₂ + 2 HF.", "r²SCAN+rVV10": 4.05, "HSE06-D3(BJ)": 3.54, "rev-vdW-DF2": 3.28, "RPBE": 1.37, "ωB97M-V": 4.2}, {"member": "β-ZrF₄(100) with one added ZrF₄ unit", "note": "[surface] + 2 HI → [vacancy] + ZrF₂I₂ + 2 HF. It starts from a rebuilt surface, 0.06 eV below the prepared one in r²SCAN+rVV10, in which the Zr atom has 6 F as neighbours. HSE06-D3(BJ), rev-vdW-DF2 and above all RPBE put the prepared surface below the rebuilt one, which shifts their values wherever only one side is rebuilt.", "r²SCAN+rVV10": 2.7, "HSE06-D3(BJ)": 1.98, "rev-vdW-DF2": 1.93, "ωB97M-V": 2.83}]}, {"quantity": "the energy to take up the last ligand from another reagent, in eV", "methods_and_checks": ["A model of a step in thermal atomic layer etching. Materials and reagents are varied systematically, so this pair needn't be a known or workable etch. Each value is the energy of its equation's right side less the left, so a large positive one is a very unfavourable step. What isn't in square brackets is a gas. Each gas is the one written molecule, though some would condense or form dimers, as those of Al and Ga do strongly. Plane-wave PAW DFT, with no zero-point terms. Learned potentials proposed the structures, r²SCAN+rVV10 converged them, and any other method is a single point on those. RPBE has no dispersion term, so can put a state that dispersion binds, as it does a large adsorbed molecule, far too high. This sort missed our check against the temperatures at which chlorosilanes and TiCl₄ begin to etch fluoride powders, which tests only an order. Over 17 cases, the energy of an atom's whole removal from one flat face in r²SCAN+rVV10 put 28 of 38 like pairs (74%) in the measured order, where the mark was 75% and chance gives 50%. Those cases rest on seven slabs, and no other ligand or sort of surface was tested. With two or more ligands on the atom, one search alone can miss a far lower form. "], "members": [{"member": "amorphous ZrF₄", "note": "[Zr with 1 I] + SiI₄ → [Zr with 2 I] + SiFI₃. With 2 I, a form with a ligand on a neighbouring atom may lie lower. Its own record lists a doubt.", "r²SCAN+rVV10": 0.18, "HSE06-D3(BJ)": 0.04, "rev-vdW-DF2": 0.29, "RPBE": 0.65, "ωB97M-V": 0.17}, {"member": "β-ZrF₄(-111)", "note": "[Zr with 1 I] + SiI₄ → [Zr with 2 I] + SiFI₃. With 2 I, a form with a ligand on a neighbouring atom may lie lower.", "r²SCAN+rVV10": 0.25, "HSE06-D3(BJ)": 0.16, "rev-vdW-DF2": 0.35, "RPBE": 0.65, "ωB97M-V": 0.28}, {"member": "β-ZrF₄(100)", "note": "[Zr with 1 I] + SiI₄ → [Zr with 2 I] + SiFI₃. With 2 I, a form with a ligand on a neighbouring atom may lie lower.", "r²SCAN+rVV10": -0.18, "HSE06-D3(BJ)": -0.13, "rev-vdW-DF2": 0.04, "RPBE": 0.54, "ωB97M-V": -0.2}, {"member": "β-ZrF₄(100) with one added ZrF₄ unit", "note": "[Zr with 1 I] + SiI₄ → [Zr with 2 I] + SiFI₃. It starts from a rebuilt surface, 0.06 eV below the prepared one in r²SCAN+rVV10, in which the Zr atom has 6 F as neighbours. HSE06-D3(BJ), rev-vdW-DF2 and above all RPBE put the prepared surface below the rebuilt one, which shifts their values wherever only one side is rebuilt. With 1 I, 1 of the surface's own F has gone to a new site, and that state's energy includes this, on which the methods can differ much. With 2 I, a form with a ligand on a neighbouring atom may lie lower. With 2 I, 1 of the surface's own F has gone to a new site, and that state's energy includes this, on which the methods can differ much.", "r²SCAN+rVV10": -0.21, "HSE06-D3(BJ)": -0.16, "rev-vdW-DF2": -0.11, "RPBE": -0.01}]}, {"quantity": "the energy of the whole removal from this site by that reagent, in eV", "methods_and_checks": ["A model of a step in thermal atomic layer etching. Materials and reagents are varied systematically, so this pair needn't be a known or workable etch. Each value is the energy of its equation's right side less the left, so a large positive one is a very unfavourable step. What isn't in square brackets is a gas. Each gas is the one written molecule, though some would condense or form dimers, as those of Al and Ga do strongly. Plane-wave PAW DFT, with no zero-point terms. Learned potentials proposed the structures, r²SCAN+rVV10 converged them, and any other method is a single point on those. RPBE has no dispersion term, so can put a state that dispersion binds, as it does a large adsorbed molecule, far too high. This sort missed our check against the temperatures at which chlorosilanes and TiCl₄ begin to etch fluoride powders, which tests only an order. Over 17 cases, the energy of an atom's whole removal from one flat face in r²SCAN+rVV10 put 28 of 38 like pairs (74%) in the measured order, where the mark was 75% and chance gives 50%. Those cases rest on seven slabs, and no other ligand or sort of surface was tested. With two or more ligands on the atom, one search alone can miss a far lower form. "], "members": [{"member": "amorphous ZrF₄", "note": "[surface] + 2 SiI₄ → [vacancy] + ZrF₂I₂ + 2 SiFI₃. Its own record lists a doubt.", "r²SCAN+rVV10": 2.43, "HSE06-D3(BJ)": 2.43, "rev-vdW-DF2": 2.11, "ωB97M-V": 2.54}, {"member": "β-ZrF₄(-111)", "note": "[surface] + 2 SiI₄ → [vacancy] + ZrF₂I₂ + 2 SiFI₃.", "r²SCAN+rVV10": 2.2, "HSE06-D3(BJ)": 2.12, "rev-vdW-DF2": 1.74, "RPBE": 0.28, "ωB97M-V": 2.3}, {"member": "β-ZrF₄(100)", "note": "[surface] + 2 SiI₄ → [vacancy] + ZrF₂I₂ + 2 SiFI₃.", "r²SCAN+rVV10": 2.91, "HSE06-D3(BJ)": 2.8, "rev-vdW-DF2": 2.28, "RPBE": 0.4, "ωB97M-V": 3.05}, {"member": "β-ZrF₄(100) with one added ZrF₄ unit", "note": "[surface] + 2 SiI₄ → [vacancy] + ZrF₂I₂ + 2 SiFI₃. It starts from a rebuilt surface, 0.06 eV below the prepared one in r²SCAN+rVV10, in which the Zr atom has 6 F as neighbours. HSE06-D3(BJ), rev-vdW-DF2 and above all RPBE put the prepared surface below the rebuilt one, which shifts their values wherever only one side is rebuilt.", "r²SCAN+rVV10": 1.56, "HSE06-D3(BJ)": 1.24, "ωB97M-V": 1.68}]}]}